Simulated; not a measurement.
{"formula": "PtAu2Zn", "space_group": "P4/mmm", "property": "relaxed structure and formation energy", "method": {"name": "r²SCAN", "program": "dft", "known_error": "On alloys and other crystals with few anions or none in our tests, it missed measured formation enthalpies by 0.05 eV per atom and volumes by 1.5% on average. Its competing phases and elements may have used any of our builds. Put on one zero, their energies agreed within 0.13 meV per atom in nine of ten, but about one magnetic run in fifty ended in another state."}, "notes": ["A learned potential took the relaxation's first steps, and DFT finished it. No distortion of lower symmetry was looked for, except any that an order of spins or orbitals brings, so the crystal may be unstable against one.", "The values with spin–orbit coupling rest on a further run, with no atom moved. All the others leave it out.", "The hull is built from a list of measured and predicted phases of these elements, in the same method. Most of those were relaxed by a learned potential and then loosely by DFT, which in a few left the potential's cell as it was.", "In our tests the cohesive energies of 22 transition metals missed by 0.4 eV per atom on average, and a compound carries its elements' errors in proportion.", "The states at the Fermi level are averaged over about 0.1 eV.", "The formation energy is relative to fcc Pt, fcc Au and hcp Zn.", "Our list of phases has no other structure of this formula, so none was compared."], "structure": {"cell": {"a": 3.96, "c": 4.053}, "sites": [["Pt", "1a", 0, 0, 0], ["Au", "2e", 0, 0.5, 0.5], ["Zn", "1c", 0.5, 0.5, 0]], "relaxed_in": "r²SCAN", "before_relaxation": {"source": "a calculated one from the Alexandria database", "space_group": "P4/mmm", "cell": {"a": 4.007, "c": 4.086}, "sites": [["Pt", "1a", 0, 0, 0], ["Au", "2e", 0, 0.5, 0.5], ["Zn", "1c", 0.5, 0.5, 0]]}}, "values": {"formation_energy_eV_per_atom": -0.256, "energy_above_hull_meV_per_atom": 60, "cohesive_energy_eV_per_atom": 3.76, "band_gap_eV": 0.0, "states_at_fermi_level_per_eV_per_atom": 0.17, "unenhanced_sommerfeld_coefficient_mJ_per_K2_per_mol_of_atoms": 0.39, "density_g_per_cm3": 17.1, "volume_Å3_per_atom": 15.88, "magnetic_order": "none", "formation_energy_with_spin_orbit_eV_per_atom": -0.255, "band_gap_with_spin_orbit_eV": 0.0, "states_at_fermi_level_with_spin_orbit_per_eV_per_atom": 0.17, "dimensions_of_bonding": 3, "is_polar": false, "nearest_neighbours_Å": {"Au–Au": 2.8, "Pt–Zn": 2.8}, "neighbours": {"Pt": "4 Zn at 2.80 Å and 8 Au at 2.83 Å [cuboctahedron]", "Au": "4 Au at 2.80 Å, 4 Pt at 2.83 Å and 4 Zn at 2.83 Å [cuboctahedron]", "Zn": "4 Pt at 2.80 Å and 8 Au at 2.83 Å [cuboctahedron]"}, "shortest_distances_of_other_pairs_Å": {"Pt–Pt": 3.96, "Zn–Zn": 3.96}, "lowest_mixture_of_other_formulas": [{"formula": "PtZn", "space_group": "P4/mmm", "share_of_atoms": 0.5, "formation_energy_eV_per_atom": -0.632, "structure_is_from": "the Materials Project"}, {"formula": "Au", "share_of_atoms": 0.5}], "energy_above_that_mixture_meV_per_atom": 60}, "notes_on_the_results": {"notes": ["No lower state came from starting with parallel spins.", "Its electrons could fill whole bands, but these overlap the next by at least 1.67 eV."]}, "run_times": {"relaxation_and_ground_state": ["The learned potential PET-MAD, first guess at the structure, which DFT may not use (4 atoms): 11 s on 4 vCPUs (AMD EPYC).", "r²SCAN single point, 4 runs (4 atoms): from 5 s (490 k-points, light settings) to 7 s (490 k-points, spin-polarised, light settings) on 4 vCPUs (AMD EPYC), summing to 24 s.", "r²SCAN relaxation (4 atoms, 588 k-points, 5 steps): 12 s on 4 vCPUs (AMD EPYC).", "r²SCAN relaxation (4 atoms, 3,168 k-points, 5 steps): 10 s on 16 vCPUs (AMD EPYC).", "r²SCAN single point with band energies (4 atoms, 686 k-points, bands at 292 k-points): 13 s on 4 vCPUs (AMD EPYC).", "r²SCAN single point with density of states (4 atoms, 2,662 k-points): 18 s on 4 vCPUs (AMD EPYC).", "r²SCAN+SOC single point with density of states (4 atoms, 2,662 k-points): 23 s on 16 vCPUs (AMD EPYC).", "Together these used 14 vCPU-minutes."]}}